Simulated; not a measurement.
{"material": "amorphous In₆₈Mg₁₈Al₁₄ oxide", "family": "amorphous oxide semiconductors", "design": {"base": "In", "second": "Al", "second_percent": 14, "third": "Mg", "third_percent": 18, "fourth": null, "fourth_percent": 0}, "nominal_atomic_percent": {"Al": 5.81, "In": 28.22, "Mg": 7.47, "O": 58.51}, "method": "One cell of this glass, which learned potentials quenched from the melt and DFT then relaxed. One cell's values scatter about the glass's. Springs kept the hot anions from pairing. So fast a quench leaves more disorder than a real glass has, and the composition may really crystallise or unmix. VASP then calculated the cells in r²SCAN+rVV10 at one k-point, without spin. A cell counts as relaxed if no force is over 0.15 eV/Å. A learned potential proposes how the ions follow a strain or a field, and directions in which it slides are pinned. That can leave one cell's modulus a fifth too high. The moduli are Voigt's averages, an upper bound. Neighbours are counted within 1.32 times the cation's usual distance to its three nearest anions, and their means are over the cations. The mean bond length averages each kind of bond's median. The formation energy is from the elements' crystals and molecules, whose runs had their own cutoff and k-meshes, with no correction. The electrons' responses are plain r²SCAN's. The spectrum is of independent electrons on a finer mesh, with the empty bands raised by HSE06's shift. Tauc's line is fitted where α is 30,000 to 200,000 per cm, and no gap is given where it ends well below the cells' lowest transitions. The index is at 633 nm, from ε∞ in a finite field, with that spectrum's dispersion.", "check_against_measurements": {"summary": "Against measurements on dense films and bulk glasses of oxides and oxynitrides, this method's mean error, and its root-mean-square error in a change, were: density 1% low and 5% (45 cases); Young's modulus 18% low and 21% (29 cases); index 1% high and 3% (34 cases); dielectric constant κ 3% low and 37% (76 cases); Tauc gap 13% low and 23% (31 cases, and 1 with no value). Over amorphous materials of all sorts, they were 1% high and 2% for 50 bond lengths, and 1% high and 13% for 53 coordination numbers. No formation energy or thermal conductivity was compared.", "properties": {"density": {"bar": "met", "least_change_taken_as_resolved": "12%"}, "Young's modulus": {"bar": "missed, with an error in a change of 21% (23% among films), against a bar of 11% and 64% for predicting no change", "least_change_taken_as_resolved": "26%"}, "refractive index": {"bar": "missed, with an error in a change of 4.1% among films, against a bar of 3.5% and 19% for predicting no change", "least_change_taken_as_resolved": "7%"}, "dielectric constant κ": {"bar": "missed, with an error in a change of 37% (45% among films), against a bar of 15% and 90% for predicting no change", "least_change_taken_as_resolved": "57%"}, "mean bond length": {"bar": "missed, with an error in a change of 2.7% among films, against a bar of 2% and 22% for predicting no change", "least_change_taken_as_resolved": "4%"}, "mean coordination number": {"bar": "missed, with an error in a change of 13% (15% among films), against a bar of 10% and 69% for predicting no change", "least_change_taken_as_resolved": "17%"}}}, "atoms_in_the_cell": {"Al": 5, "In": 29, "Mg": 8, "O": 59}, "density_g_per_cm3": 5.763, "youngs_modulus_gpa": 106.827, "mean_coordination": 5.071, "mean_bond_length_angstrom": 2.085, "formation_energy_ev_per_atom": -2.122, "static_dielectric_constant": 13.621, "refractive_index": 1.988, "bulk_modulus_gpa": 107.241, "shear_modulus_gpa": 40.041, "electronic_dielectric_constant": 3.759, "hse06_gap_between_levels_at_gamma_ev": 2.552, "failures": [], "structure_from_the_learned_potential": {"cubic_cell_side_angstrom": 11.005, "positions_angstrom": {"Al": [[10.946, 6.098, 7.185], [0.774, 5.366, 4.332], [2.284, 10.7, 5.156], [6.149, 9.701, 1.059], [3.897, 7.683, 0.624]], "In": [[4.99, 4.616, 10.275], [4.507, 8.912, 3.745], [10.757, 3.27, 9.238], [5.663, 10.039, 6.865], [8.042, 1.567, 6.432], [7.845, 4.912, 7.672], [5.435, 1.032, 4.051], [3.739, 10.031, 9.507], [2.406, 5.088, 8.287], [6.994, 6.9, 4.542], [5.064, 2.442, 7.873], [8.687, 3.655, 3.615], [2.458, 8.063, 6.844], [0.112, 10.862, 7.491], [9.949, 6.089, 1.931], [0.652, 0.164, 10.834], [8.15, 1.014, 1.92], [3.456, 6.087, 4.429], [7.026, 0.407, 9.762], [9.437, 9.051, 1.62], [10.678, 0.612, 4.154], [2.019, 5.085, 1.011], [2.78, 2.848, 3.592], [10.468, 8.314, 4.939], [5.192, 6.625, 7.748], [0.589, 8.01, 10.179], [6.009, 4.018, 5.008], [8.699, 8.309, 8.169], [7.432, 7.016, 10.789]], "Mg": [[1.522, 8.496, 2.671], [8.026, 3.711, 10.989], [10.816, 2.932, 1.463], [4.175, 1.326, 0.639], [5.565, 5.383, 2.215], [2.527, 2.292, 9.416], [1.478, 2.808, 6.513], [7.499, 9.773, 4.281]], "O": [[0.245, 9.893, 9.292], [0.563, 6.616, 5.61], [5.124, 2.355, 5.73], [2.783, 8.126, 4.745], [7.121, 5.039, 3.494], [4.359, 2.686, 10.228], [7.321, 9.905, 8.302], [3.905, 6.071, 9.316], [10.073, 9.161, 6.797], [7.405, 1.882, 0.223], [4.307, 8.628, 7.84], [6.888, 0.174, 5.474], [3.95, 5.88, 0.95], [0.814, 1.73, 8.233], [5.264, 10.778, 10.966], [5.979, 8.664, 5.327], [8.259, 7.312, 1.661], [1.623, 4.026, 10.067], [9.312, 4.179, 1.379], [6.632, 5.093, 0.43], [1.776, 4.094, 4.984], [4.38, 4.34, 3.635], [1.817, 6.04, 3.061], [8.498, 8.175, 4.531], [9.349, 7.908, 10.137], [2.631, 0.616, 10.504], [1.948, 10.113, 6.785], [10.0, 1.034, 6.077], [5.187, 6.915, 3.423], [4.075, 1.574, 2.568], [3.069, 3.152, 7.703], [10.702, 7.818, 2.919], [0.453, 4.435, 7.474], [10.537, 1.858, 10.898], [7.83, 10.168, 0.619], [4.717, 0.357, 8.212], [9.259, 6.422, 7.239], [4.01, 10.666, 4.877], [1.093, 7.015, 8.239], [10.181, 5.056, 3.792], [5.649, 8.115, 0.448], [1.683, 1.382, 4.943], [3.356, 8.644, 2.003], [7.137, 2.151, 3.372], [2.794, 8.399, 10.4], [0.506, 6.401, 0.514], [9.043, 10.519, 3.155], [1.627, 3.28, 1.914], [6.097, 10.111, 2.785], [8.056, 3.563, 5.828], [3.411, 6.131, 6.584], [6.368, 5.77, 6.172], [7.135, 1.831, 8.236], [9.919, 2.033, 2.908], [0.928, 9.941, 4.175], [5.891, 4.365, 8.339], [7.047, 6.901, 8.736], [0.395, 9.518, 1.038], [8.912, 4.12, 9.293]]}}, "structure_relaxed_by_dft": {"cubic_cell_side_angstrom": 10.987, "positions_angstrom": {"Al": [[10.913, 6.084, 7.171], [0.77, 5.332, 4.339], [2.306, 10.674, 5.16], [6.138, 9.684, 1.064], [3.892, 7.669, 0.628]], "In": [[4.972, 4.605, 10.267], [4.519, 8.887, 3.758], [10.718, 3.276, 9.23], [5.649, 10.025, 6.855], [8.046, 1.574, 6.428], [7.82, 4.92, 7.652], [5.443, 1.016, 4.046], [3.714, 10.008, 9.497], [2.392, 5.069, 8.272], [7.009, 6.882, 4.533], [5.054, 2.447, 7.854], [8.678, 3.655, 3.6], [2.449, 8.037, 6.836], [0.108, 10.838, 7.468], [9.949, 6.083, 1.924], [0.617, 0.181, 10.777], [8.149, 1.022, 1.9], [3.458, 6.075, 4.413], [6.948, 0.432, 9.734], [9.401, 9.043, 1.67], [10.68, 0.626, 4.152], [2.028, 5.062, 1.018], [2.777, 2.832, 3.611], [10.48, 8.287, 4.905], [5.171, 6.613, 7.732], [0.573, 7.981, 10.157], [6.001, 4.006, 4.987], [8.67, 8.304, 8.13], [7.43, 7.004, 10.759]], "Mg": [[1.5, 8.628, 2.585], [8.01, 3.711, 10.972], [10.81, 2.92, 1.45], [4.132, 1.312, 0.659], [5.572, 5.381, 2.204], [2.518, 2.284, 9.413], [1.45, 2.778, 6.52], [7.51, 9.764, 4.294]], "O": [[0.27, 9.857, 9.255], [0.583, 6.599, 5.606], [5.105, 2.349, 5.714], [2.799, 8.112, 4.752], [7.115, 5.032, 3.476], [4.346, 2.67, 10.23], [7.316, 9.911, 8.284], [3.883, 6.059, 9.308], [10.034, 9.164, 6.742], [7.368, 1.889, 0.221], [4.291, 8.62, 7.834], [6.888, 0.184, 5.474], [3.953, 5.873, 0.964], [0.796, 1.713, 8.253], [5.237, 10.756, 10.966], [6.017, 8.641, 5.339], [8.248, 7.289, 1.652], [1.607, 4.013, 10.058], [9.307, 4.17, 1.379], [6.623, 5.089, 0.429], [1.745, 4.049, 5.0], [4.37, 4.317, 3.618], [1.824, 5.953, 3.06], [8.518, 8.155, 4.434], [9.343, 7.861, 10.077], [2.611, 0.605, 10.486], [1.946, 10.091, 6.785], [10.012, 1.069, 6.073], [5.192, 6.904, 3.418], [4.041, 1.521, 2.592], [3.054, 3.13, 7.697], [10.735, 7.81, 2.891], [0.424, 4.419, 7.465], [10.456, 1.856, 10.877], [7.819, 10.15, 0.628], [4.747, 0.362, 8.236], [9.226, 6.429, 7.178], [4.038, 10.633, 4.917], [1.079, 6.997, 8.223], [10.149, 5.071, 3.803], [5.642, 8.099, 0.441], [1.699, 1.368, 4.958], [3.364, 8.649, 2.005], [7.119, 2.157, 3.35], [2.769, 8.379, 10.403], [0.515, 6.375, 0.5], [9.036, 10.528, 3.177], [1.653, 3.227, 1.894], [6.099, 10.089, 2.794], [8.054, 3.566, 5.811], [3.402, 6.099, 6.573], [6.347, 5.76, 6.153], [7.137, 1.864, 8.224], [9.917, 2.038, 2.905], [0.957, 9.941, 4.151], [5.869, 4.366, 8.328], [7.024, 6.907, 8.711], [0.363, 9.547, 1.036], [8.892, 4.167, 9.288]]}}, "run_times": ["melt and quench on the learned potential PET-MAD-S 1.6 (with VASP's single points, to correct its pressure), 6 runs (99 to 101 atoms): 1,994 to 6,646 s each on 16 vCPUs (AMD EPYC, Intel Xeon).", "r²SCAN+rVV10 relaxation in VASP, 6 runs (99 to 101 atoms): 646 to 3,890 s each on 16 vCPUs (AMD EPYC, Intel Xeon).", "r²SCAN response to a field in VASP, 4 runs (99 to 101 atoms): 942 to 2,333 s each on 16 vCPUs (AMD EPYC, Intel Xeon).", "r²SCAN+rVV10 force constants in VASP, 4 runs (99 to 101 atoms): 694 to 1,559 s each on 16 vCPUs (AMD EPYC, Intel Xeon).", "r²SCAN+rVV10 elastic constants in VASP, 6 runs (99 to 101 atoms): 980 to 1,967 s each on 16 vCPUs (AMD EPYC, Intel Xeon).", "HSE06 levels in VASP, 4 runs (99 to 101 atoms): 222 to 544 s each on 16 vCPUs (AMD EPYC, Intel Xeon).", "r²SCAN optical spectrum in VASP, 4 runs (99 to 101 atoms): 1,115 to 1,982 s each on 16 vCPUs (AMD EPYC, Intel Xeon)."]}